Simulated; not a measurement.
{"formula": "YPO4", "space_group": "P2_1/c", "property": "infrared spectrum", "method": {"name": "r²SCAN, from the harmonic vibrations at Γ and the Born charges", "program": "dft", "known_error": "In our tests of r²SCAN on 200 measured infrared and Raman lines of 41 crystals, half of the frequencies were within 1.6% and nine in ten within 7%, soft ones worst, but no intensity was compared with a measurement."}, "notes": ["By symmetry, the optical modes are 18Ag + 18Bg, seen in Raman spectra alone; and 17Au + 16Bu, seen in infrared spectra alone.", "Only a few kinds of bond are examined in naming a mode's motion, so it may also stretch others.", "The lines are at their harmonic, transverse frequencies. Stability away from Γ wasn't calculated. Intensities are areas, averaged over directions and for a mole of the formula as it's written. A relative one has the largest as 100, and is null where symmetry forbids the line. Brackets give the direction of the field that is absorbed. Only the main shares of the kinetic energy are given.", "The remaining notes are on the crystal's structure and ground state.", "The gap in r²SCAN is typically 20 to 30% too narrow, by our tests."], "caution": "Some of these results are doubtful; see the notes after them.", "structure": {"cell": {"a": 6.292, "b": 6.777, "c": 7.912, "beta": 126.18}, "sites": [["Y", "4e", 0.1887, 0.1522, 0.2816], ["P", "4e", 0.311, 0.6603, 0.1981], ["O", "4e", 0.1208, 0.6616, 0.6144], ["O", "4e", 0.1807, -0.0014, 0.7475], ["O", "4e", 0.3447, 0.5993, 0.028], ["O", "4e", 0.4054, 0.2085, 0.1178]], "relaxed_in": "r²SCAN", "starting_structure": "a calculated one from the Materials Cloud three-dimensional crystals database, as copied in the data set Massive Atomic Diversity"}, "values": {"infrared_active_lines": 33, "strongest_line_cm-1": 1030, "its_intensity_km_per_mol": 844, "total_intensity_km_per_mol": 4583, "highest_polar_longitudinal_frequency_cm-1": 1188, "lines": [{"frequency_cm-1": 102, "symmetry": "Bg", "relative_intensity": null, "raman_active": true, "kinetic_energy": "Y 53%, O 43%"}, {"frequency_cm-1": 110, "symmetry": "Ag", "relative_intensity": null, "raman_active": true, "kinetic_energy": "Y 77%, O 18%"}, {"frequency_cm-1": 114, "symmetry": "Au (∥ b)", "relative_intensity": 1, "raman_active": false, "kinetic_energy": "Y 74%, O 21%"}, {"frequency_cm-1": 118, "symmetry": "Bu (⊥ b)", "relative_intensity": 8, "raman_active": false, "kinetic_energy": "Y 50%, O 39%"}, {"frequency_cm-1": 139, "symmetry": "Ag", "relative_intensity": null, "raman_active": true, "kinetic_energy": "Y 73%, O 16%"}, {"frequency_cm-1": 143, "symmetry": "Au (∥ b)", "relative_intensity": 2, "raman_active": false, "kinetic_energy": "Y 71%, O 27%"}, {"frequency_cm-1": 152, "symmetry": "Bg", "relative_intensity": null, "raman_active": true, "kinetic_energy": "O 48%, Y 47%"}, {"frequency_cm-1": 160, "symmetry": "Ag", "relative_intensity": null, "raman_active": true, "kinetic_energy": "Y 79%, O 16%"}, {"frequency_cm-1": 172, "symmetry": "Bg", "relative_intensity": null, "raman_active": true, "kinetic_energy": "Y 78%, O 18%"}, {"frequency_cm-1": 182, "symmetry": "Au (∥ b)", "relative_intensity": 1, "raman_active": false, "kinetic_energy": "O 71%, Y 16%"}, {"frequency_cm-1": 182, "symmetry": "Bg", "relative_intensity": null, "raman_active": true, "kinetic_energy": "O 91%", "motion": "turns PO₄ groups"}, {"frequency_cm-1": 186, "symmetry": "Bu (⊥ b)", "relative_intensity": 10, "raman_active": false, "kinetic_energy": "O 68%, Y 29%"}, {"frequency_cm-1": 189, "symmetry": "Bg", "relative_intensity": null, "raman_active": true, "kinetic_energy": "Y 67%, O 22%"}, {"frequency_cm-1": 194, "symmetry": "Ag", "relative_intensity": null, "raman_active": true, "kinetic_energy": "O 61%, Y 24%"}, {"frequency_cm-1": 195, "symmetry": "Ag", "relative_intensity": null, "raman_active": true, "kinetic_energy": "O 79%"}, {"frequency_cm-1": 200, "symmetry": "Au (∥ b)", "relative_intensity": 7, "raman_active": false, "kinetic_energy": "O 50%, Y 32%, P 17%"}, {"frequency_cm-1": 202, "symmetry": "Ag", "relative_intensity": null, "raman_active": true, "kinetic_energy": "O 60%, P 25%, Y 15%", "motion": "shifts PO₄ groups"}, {"frequency_cm-1": 204, "symmetry": "Bu (⊥ b)", "relative_intensity": 28, "raman_active": false, "kinetic_energy": "O 52%, Y 39%", "motion": "stretches Y–O"}, {"frequency_cm-1": 228, "symmetry": "Bu (⊥ b)", "relative_intensity": 44, "raman_active": false, "kinetic_energy": "Y 47%, O 43%", "motion": "stretches Y–O"}, {"frequency_cm-1": 235, "symmetry": "Au (∥ b)", "relative_intensity": 29, "raman_active": false, "kinetic_energy": "O 51%, Y 34%, P 15%", "motion": "stretches Y–O"}, {"frequency_cm-1": 238, "symmetry": "Bu (⊥ b)", "relative_intensity": 0, "raman_active": false, "kinetic_energy": "O 62%, Y 24%"}, {"frequency_cm-1": 243, "symmetry": "Bg", "relative_intensity": null, "raman_active": true, "kinetic_energy": "O 68%, P 16%, Y 16%", "motion": "shifts PO₄ groups"}, {"frequency_cm-1": 244, "symmetry": "Ag", "relative_intensity": null, "raman_active": true, "kinetic_energy": "O 84%"}, {"frequency_cm-1": 251, "symmetry": "Au (∥ b)", "relative_intensity": 0, "raman_active": false, "kinetic_energy": "O 80%, Y 15%", "motion": "turns PO₄ groups"}, {"frequency_cm-1": 256, "symmetry": "Bg", "relative_intensity": null, "raman_active": true, "kinetic_energy": "O 61%, P 21%, Y 18%", "motion": "shifts PO₄ groups"}, {"frequency_cm-1": 267, "symmetry": "Bu (⊥ b)", "relative_intensity": 8, "raman_active": false, "kinetic_energy": "O 82%", "motion": "turns PO₄ groups"}, {"frequency_cm-1": 270, "symmetry": "Ag", "relative_intensity": null, "raman_active": true, "kinetic_energy": "O 75%", "motion": "stretches Y–O"}, {"frequency_cm-1": 286, "symmetry": "Bg", "relative_intensity": null, "raman_active": true, "kinetic_energy": "O 72%, P 27%", "motion": "shifts PO₄ groups"}, {"frequency_cm-1": 287, "symmetry": "Au (∥ b)", "relative_intensity": 2, "raman_active": false, "kinetic_energy": "O 91%", "motion": "turns PO₄ groups"}, {"frequency_cm-1": 303, "symmetry": "Bg", "relative_intensity": null, "raman_active": true, "kinetic_energy": "O 72%, P 18%", "motion": "shifts PO₄ groups"}, {"frequency_cm-1": 310, "symmetry": "Au (∥ b)", "relative_intensity": 0, "raman_active": false, "kinetic_energy": "O 83%", "motion": "stretches Y–O"}, {"frequency_cm-1": 318, "symmetry": "Ag", "relative_intensity": null, "raman_active": true, "kinetic_energy": "O 96%", "motion": "turns PO₄ groups"}, {"frequency_cm-1": 323, "symmetry": "Bu (⊥ b)", "relative_intensity": 3, "raman_active": false, "kinetic_energy": "O 93%", "motion": "turns PO₄ groups"}, {"frequency_cm-1": 390, "symmetry": "Bu (⊥ b)", "relative_intensity": 0, "raman_active": false, "kinetic_energy": "O 97%", "motion": "bends PO₄ groups"}, {"frequency_cm-1": 403, "symmetry": "Bg", "relative_intensity": null, "raman_active": true, "kinetic_energy": "O 99%", "motion": "bends PO₄ groups"}, {"frequency_cm-1": 413, "symmetry": "Au (∥ b)", "relative_intensity": 0, "raman_active": false, "kinetic_energy": "O 93%", "motion": "bends PO₄ groups"}, {"frequency_cm-1": 429, "symmetry": "Ag", "relative_intensity": null, "raman_active": true, "kinetic_energy": "O 99%", "motion": "bends PO₄ groups"}, {"frequency_cm-1": 472, "symmetry": "Ag", "relative_intensity": null, "raman_active": true, "kinetic_energy": "O 97%", "motion": "bends PO₄ groups"}, {"frequency_cm-1": 487, "symmetry": "Au (∥ b)", "relative_intensity": 2, "raman_active": false, "kinetic_energy": "O 88%", "motion": "bends PO₄ groups"}, {"frequency_cm-1": 503, "symmetry": "Bu (⊥ b)", "relative_intensity": 0, "raman_active": false, "kinetic_energy": "O 96%", "motion": "bends PO₄ groups"}, {"frequency_cm-1": 515, "symmetry": "Bg", "relative_intensity": null, "raman_active": true, "kinetic_energy": "O 96%", "motion": "bends PO₄ groups"}, {"frequency_cm-1": 531, "symmetry": "Au (∥ b)", "relative_intensity": 15, "raman_active": false, "kinetic_energy": "O 82%, P 18%", "motion": "bends PO₄ groups"}, {"frequency_cm-1": 532, "symmetry": "Ag", "relative_intensity": null, "raman_active": true, "kinetic_energy": "O 74%, P 26%", "motion": "bends PO₄ groups"}, {"frequency_cm-1": 555, "symmetry": "Bu (⊥ b)", "relative_intensity": 23, "raman_active": false, "kinetic_energy": "O 73%, P 27%", "motion": "bends PO₄ groups"}, {"frequency_cm-1": 563, "symmetry": "Au (∥ b)", "relative_intensity": 0, "raman_active": false, "kinetic_energy": "O 81%, P 18%", "motion": "bends PO₄ groups"}, {"frequency_cm-1": 565, "symmetry": "Bg", "relative_intensity": null, "raman_active": true, "kinetic_energy": "O 81%, P 17%", "motion": "bends PO₄ groups"}, {"frequency_cm-1": 572, "symmetry": "Ag", "relative_intensity": null, "raman_active": true, "kinetic_energy": "O 74%, P 26%", "motion": "bends PO₄ groups"}, {"frequency_cm-1": 580, "symmetry": "Bu (⊥ b)", "relative_intensity": 0, "raman_active": false, "kinetic_energy": "O 81%, P 17%", "motion": "bends PO₄ groups"}, {"frequency_cm-1": 597, "symmetry": "Bg", "relative_intensity": null, "raman_active": true, "kinetic_energy": "O 78%, P 19%", "motion": "bends PO₄ groups"}, {"frequency_cm-1": 620, "symmetry": "Bu (⊥ b)", "relative_intensity": 31, "raman_active": false, "kinetic_energy": "O 69%, P 30%", "motion": "bends PO₄ groups"}, {"frequency_cm-1": 632, "symmetry": "Ag", "relative_intensity": null, "raman_active": true, "kinetic_energy": "O 72%, P 27%", "motion": "bends PO₄ groups"}, {"frequency_cm-1": 634, "symmetry": "Bg", "relative_intensity": null, "raman_active": true, "kinetic_energy": "O 77%, P 22%", "motion": "bends PO₄ groups"}, {"frequency_cm-1": 644, "symmetry": "Au (∥ b)", "relative_intensity": 0, "raman_active": false, "kinetic_energy": "O 73%, P 25%", "motion": "bends PO₄ groups"}, {"frequency_cm-1": 966, "symmetry": "Au (∥ b)", "relative_intensity": 17, "raman_active": false, "kinetic_energy": "O 91%", "motion": "stretches P–O"}, {"frequency_cm-1": 968, "symmetry": "Bu (⊥ b)", "relative_intensity": 5, "raman_active": false, "kinetic_energy": "O 95%", "motion": "stretches P–O"}, {"frequency_cm-1": 974, "symmetry": "Bg", "relative_intensity": null, "raman_active": true, "kinetic_energy": "O 98%", "motion": "stretches P–O symmetrically"}, {"frequency_cm-1": 985, "symmetry": "Ag", "relative_intensity": null, "raman_active": true, "kinetic_energy": "O 97%", "motion": "stretches P–O symmetrically"}, {"frequency_cm-1": 998, "symmetry": "Au (∥ b)", "relative_intensity": 96, "raman_active": false, "kinetic_energy": "O 66%, P 34%", "motion": "stretches P–O antisymmetrically"}, {"frequency_cm-1": 1009, "symmetry": "Ag", "relative_intensity": null, "raman_active": true, "kinetic_energy": "O 61%, P 39%", "motion": "stretches P–O antisymmetrically"}, {"frequency_cm-1": 1010, "symmetry": "Bu (⊥ b)", "relative_intensity": 15, "raman_active": false, "kinetic_energy": "O 62%, P 38%", "motion": "stretches P–O antisymmetrically"}, {"frequency_cm-1": 1030, "symmetry": "Bu (⊥ b)", "relative_intensity": 100, "raman_active": false, "kinetic_energy": "O 61%, P 39%", "motion": "stretches P–O antisymmetrically"}, {"frequency_cm-1": 1032, "symmetry": "Ag", "relative_intensity": null, "raman_active": true, "kinetic_energy": "O 63%, P 37%", "motion": "stretches P–O antisymmetrically"}, {"frequency_cm-1": 1038, "symmetry": "Au (∥ b)", "relative_intensity": 0, "raman_active": false, "kinetic_energy": "O 58%, P 42%", "motion": "stretches P–O antisymmetrically"}, {"frequency_cm-1": 1049, "symmetry": "Bg", "relative_intensity": null, "raman_active": true, "kinetic_energy": "O 58%, P 42%", "motion": "stretches P–O antisymmetrically"}, {"frequency_cm-1": 1077, "symmetry": "Ag", "relative_intensity": null, "raman_active": true, "kinetic_energy": "O 59%, P 40%", "motion": "stretches P–O antisymmetrically"}, {"frequency_cm-1": 1085, "symmetry": "Bg", "relative_intensity": null, "raman_active": true, "kinetic_energy": "O 58%, P 41%", "motion": "stretches P–O antisymmetrically"}, {"frequency_cm-1": 1092, "symmetry": "Bu (⊥ b)", "relative_intensity": 92, "raman_active": false, "kinetic_energy": "O 58%, P 41%", "motion": "stretches P–O antisymmetrically"}, {"frequency_cm-1": 1102, "symmetry": "Bg", "relative_intensity": null, "raman_active": true, "kinetic_energy": "O 60%, P 40%", "motion": "stretches P–O antisymmetrically"}, {"frequency_cm-1": 1108, "symmetry": "Au (∥ b)", "relative_intensity": 2, "raman_active": false, "kinetic_energy": "O 59%, P 41%", "motion": "stretches P–O antisymmetrically"}]}, "ground_state": {"method": "r²SCAN", "program": "dft", "energy_above_hull_meV_per_atom": 38, "magnetic_order": "none"}, "notes_on_the_results": {"notes": ["The second strongest line, at 998 cm⁻¹, is 96% as strong as the strongest, so a small error could make them change places.", "The Born charges, as means over directions and each element's atoms, are 3.96 for Y, 3.57 for P and −1.88 for O. A line's dipole needn't follow from the mean Born charges, since their principal values run from −2.73 to −1.08 for O.", "The remaining notes are on the crystal's structure and ground state.", "The crystal lies 38 meV per atom above another structure of this formula, a measured one (COD 1530427) in space group I4_1/amd."]}, "run_times": {"this_property": ["r²SCAN DFPT Γ-point phonons, permittivity and Born charges with their ground state (24 atoms, 36 k-points, further k-points of its own for the field's response): 41 s on 16 vCPUs (AMD EPYC)."]}}